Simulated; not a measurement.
{"formula": "Ba3AlF9", "space_group": "Pnma", "property": "point defect", "of": {"defect": "F vacancy", "site": ["F", "4c", 0.3601, 0.25, 0.6523]}, "method": {"name": "HSE06 supercell at one k-point, with the atoms held where r²SCAN left them after a search in PBEsol, and corrected for its size", "program": "VASP 6.6.1, with our DFT code for the band gap and the permittivities, and pydefect 0.10.1 for the correction", "known_error": "Seven anion vacancies' levels were 0.5 eV from measured ones on average."}, "notes": ["The remaining notes are on the crystal's structure and ground state.", "The gap of a halide in r²SCAN is typically 25 to 35% too narrow, by our tests."], "caution": "Some of these results are doubtful; see the notes after them.", "values": {"host_band_gap_eV": 8.95, "stable_charges": [1, 0, -1], "transition_levels": [{"charges": "+1/0", "above_valence_band_eV": 6.76, "below_conduction_band_eV": 2.19}, {"charges": "0/-1", "above_valence_band_eV": 7.97, "below_conduction_band_eV": 0.98}]}, "structure": {"cell": {"a": 10.072, "b": 5.543, "c": 14.835}, "sites": [["Ba", "4c", 0.053, 0.25, 0.1015], ["Ba", "4c", 0.1699, 0.25, 0.5429], ["Ba", "4c", 0.2653, 0.25, 0.8202], ["Al", "4c", 0.4788, 0.25, 0.1682], ["F", "4c", 0.1381, 0.25, 0.275], ["F", "4c", 0.3281, 0.25, 0.1011], ["F", "4c", 0.3601, 0.25, 0.6523], ["F", "8d", 0.0458, 0.0179, 0.4071], ["F", "8d", 0.0812, 0.5192, 0.7413], ["F", "8d", 0.1491, 0.0032, 0.9567]], "relaxed_in": "r²SCAN", "starting_structure": "a measured one from the Crystallography Open Database"}, "ground_state": {"method": "r²SCAN", "program": "our DFT code", "energy_above_hull_meV_per_atom": 8, "magnetic_order": "none"}, "notes_on_the_results": {"notes": ["Charges from +1 to −1 were calculated, in a supercell of 104 atoms whose images lie 11.1 Å apart. There, at one mean-value k-point, away from Γ, VASP relaxed eight defect structures with PBEsol, and then, with r²SCAN, the best at each charge that the defect held. A relaxation stops, often at its first step in the second functional, once it is predicted to gain under 4 meV more in the first or 8 meV in the second, and that gain is counted. One that runs out of steps may have up to 50 meV left. The size correction (after Kumagai and Oba) uses a static permittivity of 8 to 55 by axis. Of three sites it is on the one that is lowest at a charge of +1, by 0.53 and 0.80 eV in PBEsol. Its other charges were started only there, and on another site its levels may differ. Of the six sites that F has, only three were calculated.", "VASP then ran HSE06 on three of the defect's structures and on the perfect cell, with the atoms held. Those are the states that were stable in r²SCAN or might become so, and the hybrid hasn't tested any other charge. The valence-band top is the perfect cell's highest level, moved by r²SCAN's step from its k-point to the true top, and the gap of 8.9 eV is HSE06's by our DFT code.", "As the Fermi level rises through the gap, the defect's charge goes from +1 to 0, then −1. (+1/0) lies 6.76 eV above the valence-band top and 2.19 eV below the conduction-band bottom. (0/−1) lies 7.97 eV above the valence-band top and 0.98 eV below the conduction-band bottom.", "Counting from the valence-band top, the study from r²SCAN's energies, in the same gap, has (+1/0) at 6.67 eV; (0/−1) at 7.99 eV.", "At a charge of +1, its 4 nearest Ba (at first 2.51 to 3.00 Å away) move by up to 0.2 Å outwards. At a charge of 0, with one unpaired electron and 81% of the atoms' spin on four Ba, its 4 nearest Ba (at first 2.51 to 3.00 Å away) move about 0.05 Å outwards. At a charge of −1, its 4 nearest Ba (at first 2.51 to 3.00 Å away) move by under 0.05 Å on average.", "In the study in r²SCAN, the last electron at a charge of −1 is bound hardly more deeply, if at all, than one that traps itself in the perfect crystal, which gains 0.82 eV with its self-interaction avoided. So it may belong or pass to the host, and that charge may not be stable. HSE06 often makes so wide a gap too narrow, by a few tenths of an eV or, in the widest, by over 2 eV, so levels may lie further from one edge or both than is given, and one just inside the true gap may be missed."]}, "run_times": {"this_property": ["Our DFT code, r²SCAN single point (52 atoms, 12 k-points): 26 s on 4 vCPUs (AMD EPYC).", "Our DFT code, HSE06 single point (52 atoms, 8 k-points): 2.5 min on 32 vCPUs (AMD EPYC).", "Our DFT code, r²SCAN single point with band energies (52 atoms, 30 k-points, bands at 4 k-points): 21 s on 16 vCPUs (AMD EPYC).", "Our DFT code, r²SCAN DFPT Γ-point phonons, permittivity and Born charges with their ground state (52 atoms, 12 k-points, further k-points of its own for the field's response): 3.6 min on 16 vCPUs (AMD EPYC).", "pydefect, finite-size charge corrections, 9 runs: 2 to 6 s each on 4 vCPUs, summing to 31 s.", "Its runs, timed or not, include those on the perfect crystal, and the semilocal search for the defect's structures."]}}